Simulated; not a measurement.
{"formula": "Bi2Sn3Se6", "space_group": "R-3m", "property": "a calculation that gave no result", "of": {"calculation": "an absorption spectrum with spin–orbit coupling", "settings": {"gap": "HSE06", "wavelength": 589, "thickness": 500}}, "method": {"name": "an absorption spectrum with spin–orbit coupling, for the crystal as relaxed in r²SCAN+rVV10", "program": "dft"}, "notes": ["The remaining notes are on the crystal's structure and ground state.", "The ground state's two gaps alone don't show whether spin–orbit coupling has inverted the bands.", "Without spin–orbit coupling, the gap in r²SCAN+rVV10 of a compound of Pb, Bi or Po can be far wider than the real one, as it is in PbTe and Bi₂Te₃.", "With spin–orbit coupling a gap in r²SCAN+rVV10 is usually too narrow, unless the bands are inverted, so it needn't be nearer the real one than the gap without."], "structure": {"cell": {"a": 4.19, "c": 60.455}, "sites": [["Bi", "6c", 0, 0, 0.4522], ["Sn", "3a", 0, 0, 0], ["Sn", "6c", 0, 0, 0.2751], ["Se", "6c", 0, 0, 0.0867], ["Se", "6c", 0, 0, 0.1894], ["Se", "6c", 0, 0, 0.3623]], "relaxed_in": "r²SCAN+rVV10", "starting_structure": "a calculated one, made by putting other elements into a structure from the Materials Project or the Crystallography Open Database and relaxing it with the learned potential PET-OMat"}, "ground_state": {"method": "r²SCAN+rVV10", "program": "dft", "energy_above_hull_meV_per_atom": 22, "magnetic_order": "none"}, "notes_on_the_results": {"notes": ["With spin–orbit coupling r²SCAN's bands have no gap, against 0.32 eV without it, and a metal's spectrum with the coupling hasn't been set up here."]}, "run_times": {"this_calculation": ["r²SCAN single point, 2 runs (11 atoms): 10 s (49 k-points) and 15 s (169 k-points) on 4 vCPUs (AMD EPYC).", "r²SCAN single point with band energies (11 atoms, 100 k-points, bands at 56 k-points): 9 s on 16 vCPUs (AMD EPYC).", "r²SCAN single point with band energies, 3 runs (11 atoms, 100 k-points): from 19 s to 20 s (both of those: bands at 31 k-points) on 4 vCPUs (AMD EPYC), summing to 59 s.", "r²SCAN+SOC single point with band energies (11 atoms, 49 k-points, with a search for the band edges over many further k-points): 13 s on 16 vCPUs (AMD EPYC).", "Together these used 11 vCPU-minutes."]}}